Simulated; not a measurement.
{"series": "A metal's adatom takes a ligand from the terrace and desorbs (the metal and its face: W on W(110); the element that it takes: Cl; the atoms of that element that it already has: 5; its other ligands, which are O atoms: 0)", "what_changes": "the atoms of that element on the cell's terrace", "about": "These values are gathered from the members' own records, and the series may have further members that aren't given here. A pair of members is compared in the methods that have both. The methods disagree on it if two put it in opposite orders, each by more than any stated margin, and it's otherwise too close to tell if one is within that margin. Signs are counted likewise. A percentage is null where the mean size is within the margin. Agreement between methods doesn't show that they're right.", "quantities": [{"quantity": "the reaction energy of the ligand's uptake, to the lowest adsorbed product found, in eV", "methods_and_checks": ["Plane-wave PAW DFT on slabs in the DFT code, with no zero-point terms. A learned potential proposed the structures, r²SCAN+rVV10 converged them, and any other method is a single point on those. This sort of step hasn't been checked against measurements. In a related check of 14 measured bonds of H, O, Cl and I atoms to metals, r²SCAN+rVV10 overbound by a mean 12% (28% in the four with a halogen), where RPBE erred by 5%. RPBE has no dispersion term, so can put a state that dispersion binds, as it does a large adsorbed molecule, far too high. The methods' agreement is therefore also counted without it."], "members": [{"member": "1", "note": "Its own record lists a doubt. In its adsorbed product the adatom has lifted clear of the terrace, so that product isn't like one in which it stays. One of its adsorbed product's ligands still sits in a hollow of the terrace.", "r²SCAN+rVV10": 3.78, "rev-vdW-DF2": 3.65, "RPBE": 2.86}, {"member": "4", "note": "It counts from a form of the surface 0.12 eV below the prepared one. One of its adsorbed product's ligands still sits in a hollow of the terrace.", "r²SCAN+rVV10": 3.75, "rev-vdW-DF2": 3.5, "RPBE": 3.1}, {"member": "6", "r²SCAN+rVV10": 1.38, "rev-vdW-DF2": 1.13, "RPBE": 1.2}], "agreement": {"margin": 0.03, "all methods but RPBE": {"on_each_member's_sign": {"agree": 3, "disagree": 0}, "on_each_pair's_order": {"agree": 2, "disagree": 0, "too_close_to_tell": 1}}, "all methods": {"on_each_member's_sign": {"agree": 3, "disagree": 0}, "on_each_pair's_order": {"agree": 2, "disagree": 1}}, "rev-vdW-DF2 against r²SCAN+rVV10": {"on_each_member's_sign": {"agree": 3, "disagree": 0}, "on_each_pair's_order": {"agree": 2, "disagree": 0, "too_close_to_tell": 1}, "mean_difference": -0.21, "mean_absolute_difference_as_percent_of_the_mean_size": 7.1, "mean_absolute_difference_in_changes_between_members_as_percent_of_their_mean_size": 5.0}, "RPBE against r²SCAN+rVV10": {"on_each_member's_sign": {"agree": 3, "disagree": 0}, "on_each_pair's_order": {"agree": 2, "disagree": 0, "too_close_to_tell": 1}, "mean_difference": -0.583, "mean_absolute_difference_as_percent_of_the_mean_size": 19.6, "mean_absolute_difference_in_changes_between_members_as_percent_of_their_mean_size": 30.8}}}, {"quantity": "the desorption energy of the lowest adsorbed product found, in eV", "methods_and_checks": ["Plane-wave PAW DFT on slabs in the DFT code, with no zero-point terms. A learned potential proposed the structures, r²SCAN+rVV10 converged them, and any other method is a single point on those. This sort of step hasn't been checked against measurements. In a related check of 14 measured bonds of H, O, Cl and I atoms to metals, r²SCAN+rVV10 overbound by a mean 12% (28% in the four with a halogen), where RPBE erred by 5%. RPBE has no dispersion term, so can put a state that dispersion binds, as it does a large adsorbed molecule, far too high. The methods' agreement is therefore also counted without it."], "members": [{"member": "1", "note": "Its own record lists a doubt. In its adsorbed product the adatom has lifted clear of the terrace, so that product isn't like one in which it stays. One of its adsorbed product's ligands still sits in a hollow of the terrace.", "r²SCAN+rVV10": 3.82, "rev-vdW-DF2": 3.06, "RPBE": 1.52}, {"member": "4", "note": "One of its adsorbed product's ligands still sits in a hollow of the terrace.", "r²SCAN+rVV10": 4.09, "rev-vdW-DF2": 3.51, "RPBE": 1.29}, {"member": "6", "r²SCAN+rVV10": 5.01, "rev-vdW-DF2": 4.44, "RPBE": 1.45}], "agreement": {"margin": 0.03, "all methods but RPBE": {"on_each_member's_sign": {"agree": 3, "disagree": 0}, "on_each_pair's_order": {"agree": 3, "disagree": 0}}, "all methods": {"on_each_member's_sign": {"agree": 3, "disagree": 0}, "on_each_pair's_order": {"agree": 1, "disagree": 2}}, "rev-vdW-DF2 against r²SCAN+rVV10": {"on_each_member's_sign": {"agree": 3, "disagree": 0}, "on_each_pair's_order": {"agree": 3, "disagree": 0}, "mean_difference": -0.637, "mean_absolute_difference_as_percent_of_the_mean_size": 14.8, "mean_absolute_difference_in_changes_between_members_as_percent_of_their_mean_size": 16.0}, "RPBE against r²SCAN+rVV10": {"on_each_member's_sign": {"agree": 3, "disagree": 0}, "on_each_pair's_order": {"agree": 1, "disagree": 2}, "mean_difference": -2.89, "mean_absolute_difference_as_percent_of_the_mean_size": 67.0, "mean_absolute_difference_in_changes_between_members_as_percent_of_their_mean_size": 105.9}}}, {"quantity": "the reaction energy, to the product in the gas, in eV", "methods_and_checks": ["Plane-wave PAW DFT on slabs in the DFT code, with no zero-point terms. A learned potential proposed the structures, r²SCAN+rVV10 converged them, and any other method is a single point on those. This sort of step hasn't been checked against measurements. In a related check of 14 measured bonds of H, O, Cl and I atoms to metals, r²SCAN+rVV10 overbound by a mean 12% (28% in the four with a halogen), where RPBE erred by 5%. RPBE has no dispersion term, so can put a state that dispersion binds, as it does a large adsorbed molecule, far too high. The methods' agreement is therefore also counted without it."], "members": [{"member": "1", "note": "Its own record lists a doubt. In its adsorbed product the adatom has lifted clear of the terrace, so that product isn't like one in which it stays. One of its adsorbed product's ligands still sits in a hollow of the terrace.", "r²SCAN+rVV10": 7.6, "rev-vdW-DF2": 6.7, "RPBE": 4.38}, {"member": "4", "note": "It counts from a form of the surface 0.12 eV below the prepared one. One of its adsorbed product's ligands still sits in a hollow of the terrace.", "r²SCAN+rVV10": 7.85, "rev-vdW-DF2": 7.01, "RPBE": 4.39}, {"member": "6", "r²SCAN+rVV10": 6.39, "rev-vdW-DF2": 5.57, "RPBE": 2.65}], "agreement": {"margin": 0.03, "all methods but RPBE": {"on_each_member's_sign": {"agree": 3, "disagree": 0}, "on_each_pair's_order": {"agree": 3, "disagree": 0}}, "all methods": {"on_each_member's_sign": {"agree": 3, "disagree": 0}, "on_each_pair's_order": {"agree": 2, "disagree": 0, "too_close_to_tell": 1}}, "rev-vdW-DF2 against r²SCAN+rVV10": {"on_each_member's_sign": {"agree": 3, "disagree": 0}, "on_each_pair's_order": {"agree": 3, "disagree": 0}, "mean_difference": -0.853, "mean_absolute_difference_as_percent_of_the_mean_size": 11.7, "mean_absolute_difference_in_changes_between_members_as_percent_of_their_mean_size": 5.5}, "RPBE against r²SCAN+rVV10": {"on_each_member's_sign": {"agree": 3, "disagree": 0}, "on_each_pair's_order": {"agree": 2, "disagree": 0, "too_close_to_tell": 1}, "mean_difference": -3.47, "mean_absolute_difference_as_percent_of_the_mean_size": 47.7, "mean_absolute_difference_in_changes_between_members_as_percent_of_their_mean_size": 35.6}}}]}